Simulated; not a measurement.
{"formula": "C22H18O8Zn", "space_group": "C2", "property": "Bader charges", "method": {"name": "r²SCAN+rVV10, with Bader's analysis of the density", "program": "our DFT code", "known_error": "In our tests on over 100 crystals, our DFT code's and VASP's mean charges of an element differed by 0.01 e in the median, and by about 0.3 e at most, in perchlorates, where our DFT code's match a calculation with all the electrons."}, "notes": ["Sites are numbered by element in the order of the structure's list, and are given only where an element's atoms differ by 0.05 e or more.", "A Bader charge is not an oxidation state: in a salt it's usually smaller, and in an alloy it also counts how the atoms share the space.", "Our own script averages the atoms' charges, and gives any maximum of the density on a bond between two like atoms of a non-metal or metalloid to those atoms.", "The remaining notes are on the crystal's structure and ground state.", "In a crystal of molecules, the gap in r²SCAN+rVV10 was typically 35 to 45% narrower than by G₀W₀ in our tests."], "values": {"mean_charges_e": {"Zn": 1.4, "H": 0.26, "C": 0.18, "O": -1.26}, "charges_of_unlike_sites_e": {"H1": 0.07, "H2": 0.05, "H3": 0.66, "H4": 0.05, "H5": 0.65, "H6": 0.05, "H7": 0.1, "H8": 0.65, "H9": 0.07, "C1": 1.65, "C2": -0.02, "C3": -0.05, "C4": -0.01, "C5": 0.0, "C6": -0.03, "C7": 0.53, "C8": -0.01, "C9": -0.04, "C10": -0.04, "C11": 0.0, "O1": -1.28, "O2": -1.28, "O3": -1.24, "O4": -1.23}, "mean_basin_volumes_Å3": {"Zn": 10.2, "H": 5.0, "C": 10.1, "O": 16.2}}, "structure": {"cell": {"a": 15.258, "b": 5.462, "c": 11.689, "beta": 95.84}, "sites": [["Zn", "2a", 0, -0.0092, 0], ["H", "4c", 0.0115, 0.6781, 0.72], ["H", "4c", 0.0252, 0.0353, 0.5953], ["H", "4c", 0.0597, 0.6022, 0.119], ["H", "4c", 0.1197, 0.3411, 0.5094], ["H", "4c", 0.1408, 0.7733, 0.0881], ["H", "4c", 0.1503, 0.5269, 0.3046], ["H", "4c", 0.1646, 0.1707, 0.1777], ["H", "4c", 0.2037, 0.2221, 0.9413], ["H", "4c", 0.2189, 0.8354, 0.4403], ["C", "4c", 0.0621, 0.3248, 0.8688], ["C", "4c", 0.0822, 0.6784, 0.7423], ["C", "4c", 0.0963, 0.0328, 0.6149], ["C", "4c", 0.1191, 0.5055, 0.8189], ["C", "4c", 0.1339, 0.8532, 0.6923], ["C", "4c", 0.1486, 0.2023, 0.5679], ["C", "4c", 0.2122, 0.5044, 0.8472], ["C", "4c", 0.2272, 0.8507, 0.7222], ["C", "4c", 0.221, 0.5285, 0.3277], ["C", "4c", 0.2407, 0.1997, 0.5971], ["C", "4c", 0.2354, 0.174, 0.1999], ["O", "4c", 0.0202, 0.3387, 0.1458], ["O", "4c", 0.0778, 0.7702, 0.0985], ["O", "4c", 0.0993, 0.1509, 0.9306], ["O", "4c", 0.2506, 0.3376, 0.9224]], "relaxed_in": "r²SCAN+rVV10", "starting_structure": "a measured one from the Crystallography Open Database"}, "ground_state": {"method": "r²SCAN+rVV10", "program": "our DFT code", "energy_above_hull_meV_per_atom": 152, "magnetic_order": "none"}, "notes_on_the_results": {"notes": ["The basins leave out 7% of the cell, where the density is under 0.001 electrons per bohr³.", "The remaining notes are on the crystal's structure and ground state.", "Its volume ends 10% smaller and its cell's c ends 8% shorter than in the measured structure from which it began. The calculation leaves out thermal and zero-point expansion."]}, "run_times": {"this_property": ["Our DFT code, r²SCAN+rVV10 single point with Bader charges (49 atoms, 96 k-points): 30 s on 16 vCPUs (AMD EPYC)."]}}